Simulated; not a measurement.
{"formula": "C14H9BrO3S", "space_group": "P2_1", "property": "refractive index and optical absorption", "method": {"name": "r²SCAN+rVV10 by independent particles, moved to HSE06's gap, without excitons, local fields, phonons or spin–orbit coupling", "program": "dft", "known_error": "In our tests on three crystals of molecules or rare-gas atoms the refractive index was 6 to 9% too high, partly because their relaxed cells are denser than the measured ones."}, "notes": ["Local fields, which are strong in a molecule or a molecular ion, would lower the index most along its bonds, and can halve the birefringence, though they hardly changed a carbonate's.", "The onsets rest on HSE06's gap, which is too narrow in such crystals, and leave out excitons, which lower a real edge and so take back much of that error, or reverse it. In our two tests, that gap lay 0.3 and 0.4 eV above the measured edge of absorption.", "The remaining notes are on the crystal's structure and ground state.", "In a crystal of molecules, the gap in r²SCAN+rVV10 was typically 35 to 45% narrower than by G₀W₀ in our tests."], "structure": {"cell": {"a": 3.83, "b": 10.77, "c": 14.601, "beta": 95.36}, "sites": [["C", "2a", 0.0536, 0, 0.1934], ["C", "2a", 0.0635, 0.0742, 0.5193], ["C", "2a", 0.0698, 0.0138, 0.3595], ["C", "2a", 0.1427, 0.0597, 0.6138], ["C", "2a", 0.1491, 0.9345, 0.1114], ["C", "2a", 0.168, 0.9531, 0.285], ["C", "2a", 0.1662, 0.9877, 0.4552], ["C", "2a", 0.2183, 0.9024, 0.9459], ["C", "2a", 0.2911, 0.8203, 0.0914], ["C", "2a", 0.3271, 0.9542, 0.6415], ["C", "2a", 0.3307, 0.8013, -0.0026], ["C", "2a", 0.3561, 0.8804, 0.4859], ["C", "2a", 0.3905, 0.2997, 0.2786], ["C", "2a", 0.4295, 0.8668, 0.5789], ["H", "2a", 0.0833, 0.6548, 0.5065], ["H", "2a", 0.1003, 0.5938, 0.6538], ["H", "2a", 0.0608, 0.1267, 0.6629], ["H", "2a", 0.1205, 0.3076, 0.2484], ["H", "2a", 0.2258, 0.9154, 0.8728], ["H", "2a", 0.3398, 0.8733, 0.2912], ["H", "2a", 0.4353, 0.7176, 0.9696], ["H", "2a", 0.4427, 0.8122, 0.4383], ["H", "2a", 0.4655, 0.7282, 0.7553], ["O", "2a", 0.1173, 0.5977, 0.8184], ["O", "2a", 0.3953, 0.2722, 0.375], ["O", "2a", 0.4361, 0.9182, 0.7286], ["S", "2a", 0.0652, 0.0177, 0.0105], ["Br", "2a", 0.416, 0.6908, 0.1754]], "relaxed_in": "r²SCAN+rVV10", "starting_structure": "a measured one from the Crystallography Open Database"}, "values": {"refractive_index_at_long_wavelengths": 1.99, "electronic_permittivity": 4.03, "refractive_index_at_589_nm": 2.2, "refractive_index_at_589_nm_by_polarisation": {"along a": 1.72, "along b": 2.01, "perpendicular to the ab plane": 2.87}, "birefringence_at_long_wavelengths": 0.69, "birefringence_at_589_nm": 1.148, "abbe_number": null, "onset_of_direct_absorption_at_1_per_μm_eV": 2.75, "onset_above_band_gap_eV": 0.0, "onset_of_direct_absorption_at_10_per_μm_eV": 2.77, "direct_absorption_at_589_nm_per_μm": 0, "efficiency_of_an_ideal_solar_cell_0.5_μm_thick_by_direct_absorption_percent": 5.9}, "ground_state": {"method": "r²SCAN+rVV10", "program": "dft", "energy_above_hull_meV_per_atom": 304, "magnetic_order": "none"}, "notes_on_the_results": {"notes": ["Every transition is moved up by 0.64 eV, which makes the least direct gap 2.75 eV, as in HSE06. That is also its band gap.", "The transition across r²SCAN+rVV10's least direct gap, at Γ, is allowed: its Kane energy 2|p|²/m is 1.17 eV, as a mean over polarisations. That is summed over the 2 transitions within about 0.03 eV of the lowest. Another strong transition lies only 0.03 eV higher, and isn't counted.", "Some polarisation reaches 1 per μm at 2.75 eV, but from 2.99 to 3.20 eV none does, and only at 3.24 eV do they all. The first polarisation lies perpendicular to the ab plane and the last at 15° from c, 18° apart. In between, the strongest absorption falls back to 0.00 per μm, at 3.06 eV.", "Up to 10 eV, the mean ε₂, smoothed by 0.1 eV, has 8 peaks, of which the lowest in energy and the most prominent are 10 at 2.8 eV, 3.0 at 3.9 eV, 2.4 at 5.8 eV and 2.3 at 6.5 eV.", "The mean index rises by 0.3903 from 656 to 486 nm, for an Abbe number of 3.1, which doesn't count, since the crystal absorbs at or near those wavelengths.", "The mean indices, the absorption, its onsets and the efficiency are from n and k averaged over the three principal polarisations, whose permittivities are the eigenvalues of the complex tensor. The electronic permittivity is the mean of those eigenvalues in the static limit, and so needn't be the mean index squared.", "Sunlight (AM1.5G) offers 3.5 mA/cm² above the band gap of 2.75 eV, of which a film 500 nm thick on a mirror, with no reflection at its front, absorbs 2.6. With only the radiative loss of a perfect absorber with that gap, a film's efficiency would be 5.9%.", "At photon energies where a polarisation has a negative ε₁ and an ε₂ under 0.05, it reflects light and hardly absorbs it, so its k counts as zero in the absorption, the onsets and the efficiency. That holds for a uniform film, and for these smeared lines, which have no far tails. Lines with tails could absorb much of that light, and so could a film of very fine grains, unless all three ε₁ are negative. Counting that k would raise the efficiency from 5.9 to 8.0%. Part of the solar current comes from photon energies at which a polarisation has a negative ε₁, and a flat face would reflect over 90% of its light. Leaving those k out would lower the efficiency from 5.9 to 5.2%.", "The remaining notes are on the crystal's structure and ground state.", "Its volume ends 7% smaller than in the measured structure from which it began. The calculation leaves out thermal and zero-point expansion."]}, "run_times": {"this_property": ["HSE06 single point with band energies (56 atoms, 24 k-points, bands at 4 k-points): 35 s on 32 vCPUs (AMD EPYC).", "r²SCAN+rVV10 single point with independent-particle optics (56 atoms, 32 k-points, 237 bands, k·p interpolation between the k-points): 75 s on 16 vCPUs (Intel Xeon).", "r²SCAN+rVV10 single point with independent-particle optics (56 atoms, 32 k-points, 1 k-point for the optics, 74 empty bands): 32 s on 16 vCPUs (Intel Xeon).", "Together these used 47 vCPU-minutes."]}}